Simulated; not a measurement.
{"series": "Oxygen vacancies in amorphous In–Ga–Sn–Zn oxides in which Sn is 1/6 of the cations and Zn 1/3", "what_changes": "how much of the rest is Ga, in place of In, with the O that keeps every cation fully oxidised, and the cells' size and rate of cooling where the members' names differ in them. Size alone can do as much as a cation, since In-rich cells of 60 metal atoms quenched 2 to 3% denser than those of 72. Films of In, Ga and Zn alone, but for In₂O₃ in its smaller cells, were quenched by another version of the learned potential", "about": "These values are gathered from the members' own records, and the series may have further members that aren't given here. A pair of members is compared in the methods that have both. The methods disagree on it if two put it in opposite orders, each by more than any stated margin, and it's otherwise too close to tell if one is within that margin. Signs are counted likewise. A percentage is null where the mean size is within the margin. Agreement between methods doesn't show that they're right.", "quantities": [{"quantity": "the share of sites that aren't at charge +2 with the Fermi level at the conduction edge, before any hop, in %", "methods_and_checks": ["Plane-wave PAW DFT, in periodic amorphous cells of 52 to 72 metal atoms that a learned potential quenched and r²SCAN relaxed. r²SCAN found the structures, and the hybrids are single points there. DD-PBE0 has 1/ε∞ of exact exchange, and HISS is a double range-separated hybrid. \"HSE06, relaxed\" is no single point, but has each structure converged again in HSE06. At each charge DFT relaxed starting structures about the site, and for a full shell that stayed there a learned potential proposed more. The lowest form at the site was taken, which needn't be the lowest in the cell. Where hops were searched, it then settled, step by step, into any lower minimum that it reaches with its electrons kept, either over less than 0.2 eV or, if that minimum is no hop away, by a way no higher than its lowest hop. Values are for the settled form unless they say otherwise. A vacancy lies at that O site of the perfect film which is left over when all O are matched to those by the least movement, so it can move while trapped electrons stay on some of the same metals. An ionised one often settles at another site, and its main level then includes that move. Annealing, which wasn't done, would let an ionised one find lower sites and the glass close up further about it, and so raise its levels. Where no other start held two electrons, some moved metals or an O by 1 to 3 Å to make room for them, and how fast such a form arises is unknown. A formation energy has the Fermi level at the conduction edge, counts O from ½O₂ and H from ½H₂ at rest, and has Kumagai and Oba's correction for a charge's images. A level (q/q′) is the Fermi level at which those charges tie. Levels are counted from the same method's conduction edge in the perfect cell, with its atoms at rest, so a negative one is in the gap and a positive one in the band. A site that traps nothing in r²SCAN counts as a donor in the hybrids too, in which no search was made. A random sample of defects was repeated, across some tens of amorphous oxides of In or Sn with various other cations. From each method's conduction edge, 136 levels lay on average 0.53 eV higher in r²SCAN than in the RPA with G₀W₀'s edge, and 0.38 higher in HSE06 (20 and 14% of G₀W₀'s gap). DD-PBE0's and HISS's differed from the RPA's by 2 and 4% of it (root mean squares), though their gaps are 19 and 23% wider. None of those was a one-electron level, or that of a hydroxyl's own search. Shallow forms may ionise in a larger cell. Nothing that this method gives for defects in this film has been checked against measurements. Against six measured amorphous oxides with Sn or Mg, HSE06's gaps were on average 31% too narrow, and HISS's and DD-PBE0's 12 and 15% off (root mean squares). What follows is of the same method in oxides of In, Ga and Zn alone. We found no measured thermodynamic level or formation energy of this defect in an amorphous film, so those and their trends with composition are unchecked. In crystalline ZnO, each method makes the vacancy deep, with no stable +1 charge, as is observed. Its filled level's depth there was 32% (1.0 eV) less than its absorption peak's energy in HSE06, which misses our bar of 0.8 eV, and 9 to 11% less in DD-PBE0 and HISS. With no bar set, 53 neutral vacancies' filled levels in amorphous InGaZnO₄ were compared with the mean optical depths of states in two sorts of transistor, which were put down to vacancies only by comparison with DFT. On average HSE06's were 17 and 31% too shallow, DD-PBE0's 36 and 13% too deep, and HISS's within 15%. HSE06's gap of amorphous InGaZnO₄ is 21% under measured ones, and DD-PBE0's and HISS's are 8 to 9% over."], "members": [{"member": "In:Sn:Zn = 3:1:2, in cells of 145 atoms, cooled at 30 K/ps", "note": "Of 24 sites.", "r²SCAN": 0.0, "HSE06": 4.0, "DD-PBE0": 25.0, "HISS": 25.0}, {"member": "In:Ga:Sn:Zn = 2:1:1:2, in cells of 145 atoms, cooled at 30 K/ps", "note": "Of 24 sites.", "r²SCAN": 8.0, "HSE06": 12.0, "DD-PBE0": 42.0, "HISS": 46.0}], "agreement": {"margin": 14.0, "all methods": {"on_each_member's_sign": {"agree": 0, "disagree": 0, "too_close_to_tell": 2}, "on_each_pair's_order": {"agree": 0, "disagree": 0, "too_close_to_tell": 1}}, "HSE06 against r²SCAN": {"on_each_member's_sign": {"agree": 0, "disagree": 0, "too_close_to_tell": 2}, "on_each_pair's_order": {"agree": 0, "disagree": 0, "too_close_to_tell": 1}, "mean_difference": 4.0, "mean_absolute_difference_as_percent_of_the_mean_size": null, "mean_absolute_difference_in_changes_between_members_as_percent_of_their_mean_size": null}, "DD-PBE0 against r²SCAN": {"on_each_member's_sign": {"agree": 0, "disagree": 0, "too_close_to_tell": 2}, "on_each_pair's_order": {"agree": 0, "disagree": 0, "too_close_to_tell": 1}, "mean_difference": 29.5, "mean_absolute_difference_as_percent_of_the_mean_size": null, "mean_absolute_difference_in_changes_between_members_as_percent_of_their_mean_size": null}, "HISS against r²SCAN": {"on_each_member's_sign": {"agree": 0, "disagree": 0, "too_close_to_tell": 2}, "on_each_pair's_order": {"agree": 0, "disagree": 0, "too_close_to_tell": 1}, "mean_difference": 31.5, "mean_absolute_difference_as_percent_of_the_mean_size": null, "mean_absolute_difference_in_changes_between_members_as_percent_of_their_mean_size": null}}}, {"quantity": "the mean over sites of the level (+2/0) from the conduction edge, in eV", "methods_and_checks": ["Plane-wave PAW DFT, in periodic amorphous cells of 52 to 72 metal atoms that a learned potential quenched and r²SCAN relaxed. r²SCAN found the structures, and the hybrids are single points there. DD-PBE0 has 1/ε∞ of exact exchange, and HISS is a double range-separated hybrid. \"HSE06, relaxed\" is no single point, but has each structure converged again in HSE06. At each charge DFT relaxed starting structures about the site, and for a full shell that stayed there a learned potential proposed more. The lowest form at the site was taken, which needn't be the lowest in the cell. Where hops were searched, it then settled, step by step, into any lower minimum that it reaches with its electrons kept, either over less than 0.2 eV or, if that minimum is no hop away, by a way no higher than its lowest hop. Values are for the settled form unless they say otherwise. A vacancy lies at that O site of the perfect film which is left over when all O are matched to those by the least movement, so it can move while trapped electrons stay on some of the same metals. An ionised one often settles at another site, and its main level then includes that move. Annealing, which wasn't done, would let an ionised one find lower sites and the glass close up further about it, and so raise its levels. Where no other start held two electrons, some moved metals or an O by 1 to 3 Å to make room for them, and how fast such a form arises is unknown. A formation energy has the Fermi level at the conduction edge, counts O from ½O₂ and H from ½H₂ at rest, and has Kumagai and Oba's correction for a charge's images. A level (q/q′) is the Fermi level at which those charges tie. Levels are counted from the same method's conduction edge in the perfect cell, with its atoms at rest, so a negative one is in the gap and a positive one in the band. A site that has no such form, as one that traps nothing, has no value. Two sites of a cell that give the same values, as where they lead to one form, count once. The methods share their sites, so they can agree on a difference that is only the sites' scatter, and the margin is only about one standard error of a difference. A random sample of defects was repeated, across some tens of amorphous oxides of In or Sn with various other cations. From each method's conduction edge, 136 levels lay on average 0.53 eV higher in r²SCAN than in the RPA with G₀W₀'s edge, and 0.38 higher in HSE06 (20 and 14% of G₀W₀'s gap). DD-PBE0's and HISS's differed from the RPA's by 2 and 4% of it (root mean squares), though their gaps are 19 and 23% wider. None of those was a one-electron level, or that of a hydroxyl's own search. Shallow forms may ionise in a larger cell. Nothing that this method gives for defects in this film has been checked against measurements. Against six measured amorphous oxides with Sn or Mg, HSE06's gaps were on average 31% too narrow, and HISS's and DD-PBE0's 12 and 15% off (root mean squares). What follows is of the same method in oxides of In, Ga and Zn alone. We found no measured thermodynamic level or formation energy of this defect in an amorphous film, so those and their trends with composition are unchecked. In crystalline ZnO, each method makes the vacancy deep, with no stable +1 charge, as is observed. Its filled level's depth there was 32% (1.0 eV) less than its absorption peak's energy in HSE06, which misses our bar of 0.8 eV, and 9 to 11% less in DD-PBE0 and HISS. With no bar set, 53 neutral vacancies' filled levels in amorphous InGaZnO₄ were compared with the mean optical depths of states in two sorts of transistor, which were put down to vacancies only by comparison with DFT. On average HSE06's were 17 and 31% too shallow, DD-PBE0's 36 and 13% too deep, and HISS's within 15%. HSE06's gap of amorphous InGaZnO₄ is 21% under measured ones, and DD-PBE0's and HISS's are 8 to 9% over."], "members": [{"member": "In:Sn:Zn = 3:1:2, in cells of 145 atoms, cooled at 30 K/ps", "note": "Over 20 of 24 sites, with a standard error of about 0.06. It leaves out the 2 at which r²SCAN traps nothing, which probably lowers it. At 1 of the film's sites the form at charge 0 lies over 1 eV above another trap that its search found, and such sites raise the mean. At 8 of those 20 sites it rests on a form that is shallow in r²SCAN, with a filled level over the conduction edge or within 0.3 eV of it, and half or more of such forms ionised in a larger cell of an In–Ga–Zn oxide.", "r²SCAN": 0.67, "HSE06": 0.51, "DD-PBE0": 0.2, "HISS": 0.22, "HSE06, relaxed": 0.47}, {"member": "In:Ga:Sn:Zn = 2:1:1:2, in cells of 145 atoms, cooled at 30 K/ps", "note": "Over 22 of 24 sites, with a standard error of about 0.08. At 2 of those 22 sites it rests on a form that is shallow in r²SCAN, with a filled level over the conduction edge or within 0.3 eV of it, and half or more of such forms ionised in a larger cell of an In–Ga–Zn oxide.", "r²SCAN": 0.56, "HSE06": 0.37, "DD-PBE0": 0.03, "HISS": 0.03, "HSE06, relaxed": 0.33}], "agreement": {"margin": 0.11, "all methods": {"on_each_member's_sign": {"agree": 1, "disagree": 0, "too_close_to_tell": 1}, "on_each_pair's_order": {"agree": 0, "disagree": 0, "too_close_to_tell": 1}}, "HSE06 against r²SCAN": {"on_each_member's_sign": {"agree": 2, "disagree": 0}, "on_each_pair's_order": {"agree": 0, "disagree": 0, "too_close_to_tell": 1}, "mean_difference": -0.175, "mean_absolute_difference_as_percent_of_the_mean_size": 28.5, "mean_absolute_difference_in_changes_between_members_as_percent_of_their_mean_size": null}, "DD-PBE0 against r²SCAN": {"on_each_member's_sign": {"agree": 1, "disagree": 0, "too_close_to_tell": 1}, "on_each_pair's_order": {"agree": 0, "disagree": 0, "too_close_to_tell": 1}, "mean_difference": -0.5, "mean_absolute_difference_as_percent_of_the_mean_size": 81.3, "mean_absolute_difference_in_changes_between_members_as_percent_of_their_mean_size": null}, "HISS against r²SCAN": {"on_each_member's_sign": {"agree": 1, "disagree": 0, "too_close_to_tell": 1}, "on_each_pair's_order": {"agree": 0, "disagree": 0, "too_close_to_tell": 1}, "mean_difference": -0.49, "mean_absolute_difference_as_percent_of_the_mean_size": 79.7, "mean_absolute_difference_in_changes_between_members_as_percent_of_their_mean_size": null}, "HSE06, relaxed against r²SCAN": {"on_each_member's_sign": {"agree": 2, "disagree": 0}, "on_each_pair's_order": {"agree": 0, "disagree": 0, "too_close_to_tell": 1}, "mean_difference": -0.215, "mean_absolute_difference_as_percent_of_the_mean_size": 35.0, "mean_absolute_difference_in_changes_between_members_as_percent_of_their_mean_size": null}}}, {"quantity": "the mean over sites of the level (+2/0) from the conduction edge once each charge has made the most downhill of its lowest few hops, if any, in eV", "methods_and_checks": ["Plane-wave PAW DFT, in periodic amorphous cells of 52 to 72 metal atoms that a learned potential quenched and r²SCAN relaxed. r²SCAN found the structures, and the hybrids are single points there. DD-PBE0 has 1/ε∞ of exact exchange, and HISS is a double range-separated hybrid. \"HSE06, relaxed\" is no single point, but has each structure converged again in HSE06. At each charge DFT relaxed starting structures about the site, and for a full shell that stayed there a learned potential proposed more. The lowest form at the site was taken, which needn't be the lowest in the cell. Where hops were searched, it then settled, step by step, into any lower minimum that it reaches with its electrons kept, either over less than 0.2 eV or, if that minimum is no hop away, by a way no higher than its lowest hop. Values are for the settled form unless they say otherwise. A vacancy lies at that O site of the perfect film which is left over when all O are matched to those by the least movement, so it can move while trapped electrons stay on some of the same metals. An ionised one often settles at another site, and its main level then includes that move. Annealing, which wasn't done, would let an ionised one find lower sites and the glass close up further about it, and so raise its levels. Where no other start held two electrons, some moved metals or an O by 1 to 3 Å to make room for them, and how fast such a form arises is unknown. A formation energy has the Fermi level at the conduction edge, counts O from ½O₂ and H from ½H₂ at rest, and has Kumagai and Oba's correction for a charge's images. A level (q/q′) is the Fermi level at which those charges tie. Levels are counted from the same method's conduction edge in the perfect cell, with its atoms at rest, so a negative one is in the gap and a positive one in the band. A site that has no such form, as one that traps nothing, has no value. Two sites of a cell that give the same values, as where they lead to one form, count once. The methods share their sites, so they can agree on a difference that is only the sites' scatter, and the margin is only about one standard error of a difference. A random sample of defects was repeated, across some tens of amorphous oxides of In or Sn with various other cations. From each method's conduction edge, 136 levels lay on average 0.53 eV higher in r²SCAN than in the RPA with G₀W₀'s edge, and 0.38 higher in HSE06 (20 and 14% of G₀W₀'s gap). DD-PBE0's and HISS's differed from the RPA's by 2 and 4% of it (root mean squares), though their gaps are 19 and 23% wider. None of those was a one-electron level, or that of a hydroxyl's own search. Shallow forms may ionise in a larger cell. Nothing that this method gives for defects in this film has been checked against measurements. Against six measured amorphous oxides with Sn or Mg, HSE06's gaps were on average 31% too narrow, and HISS's and DD-PBE0's 12 and 15% off (root mean squares). What follows is of the same method in oxides of In, Ga and Zn alone. We found no measured thermodynamic level or formation energy of this defect in an amorphous film, so those and their trends with composition are unchecked. In crystalline ZnO, each method makes the vacancy deep, with no stable +1 charge, as is observed. Its filled level's depth there was 32% (1.0 eV) less than its absorption peak's energy in HSE06, which misses our bar of 0.8 eV, and 9 to 11% less in DD-PBE0 and HISS. With no bar set, 53 neutral vacancies' filled levels in amorphous InGaZnO₄ were compared with the mean optical depths of states in two sorts of transistor, which were put down to vacancies only by comparison with DFT. On average HSE06's were 17 and 31% too shallow, DD-PBE0's 36 and 13% too deep, and HISS's within 15%. HSE06's gap of amorphous InGaZnO₄ is 21% under measured ones, and DD-PBE0's and HISS's are 8 to 9% over."], "members": [{"member": "In:Sn:Zn = 3:1:2, in cells of 145 atoms, cooled at 30 K/ps", "note": "Over 20 of 24 sites, with a standard error of about 0.07. It leaves out the 2 at which r²SCAN traps nothing, which probably lowers it. At 1 of the film's sites the form at charge 0 lies over 1 eV above another trap that its search found, and such sites raise the mean. At 8 of those 20 sites it rests on a form that is shallow in r²SCAN, with a filled level over the conduction edge or within 0.3 eV of it, and half or more of such forms ionised in a larger cell of an In–Ga–Zn oxide.", "r²SCAN": 0.74, "HSE06": 0.59, "DD-PBE0": 0.29, "HISS": 0.3, "HSE06, relaxed": 0.55}, {"member": "In:Ga:Sn:Zn = 2:1:1:2, in cells of 145 atoms, cooled at 30 K/ps", "note": "Over 22 of 24 sites, with a standard error of about 0.07. At 2 of those 22 sites it rests on a form that is shallow in r²SCAN, with a filled level over the conduction edge or within 0.3 eV of it, and half or more of such forms ionised in a larger cell of an In–Ga–Zn oxide.", "r²SCAN": 0.76, "HSE06": 0.57, "DD-PBE0": 0.23, "HISS": 0.24, "HSE06, relaxed": 0.54}], "agreement": {"margin": 0.1, "all methods": {"on_each_member's_sign": {"agree": 2, "disagree": 0}, "on_each_pair's_order": {"agree": 0, "disagree": 0, "too_close_to_tell": 1}}, "HSE06 against r²SCAN": {"on_each_member's_sign": {"agree": 2, "disagree": 0}, "on_each_pair's_order": {"agree": 0, "disagree": 0, "too_close_to_tell": 1}, "mean_difference": -0.17, "mean_absolute_difference_as_percent_of_the_mean_size": 22.7, "mean_absolute_difference_in_changes_between_members_as_percent_of_their_mean_size": null}, "DD-PBE0 against r²SCAN": {"on_each_member's_sign": {"agree": 2, "disagree": 0}, "on_each_pair's_order": {"agree": 0, "disagree": 0, "too_close_to_tell": 1}, "mean_difference": -0.49, "mean_absolute_difference_as_percent_of_the_mean_size": 65.3, "mean_absolute_difference_in_changes_between_members_as_percent_of_their_mean_size": null}, "HISS against r²SCAN": {"on_each_member's_sign": {"agree": 2, "disagree": 0}, "on_each_pair's_order": {"agree": 0, "disagree": 0, "too_close_to_tell": 1}, "mean_difference": -0.48, "mean_absolute_difference_as_percent_of_the_mean_size": 64.0, "mean_absolute_difference_in_changes_between_members_as_percent_of_their_mean_size": null}, "HSE06, relaxed against r²SCAN": {"on_each_member's_sign": {"agree": 2, "disagree": 0}, "on_each_pair's_order": {"agree": 0, "disagree": 0, "too_close_to_tell": 1}, "mean_difference": -0.205, "mean_absolute_difference_as_percent_of_the_mean_size": 27.3, "mean_absolute_difference_in_changes_between_members_as_percent_of_their_mean_size": null}}}, {"quantity": "the mean over sites of the level (+2/0) from the conduction edge with both charges at the chosen site, before any settling elsewhere, in eV", "methods_and_checks": ["Plane-wave PAW DFT, in periodic amorphous cells of 52 to 72 metal atoms that a learned potential quenched and r²SCAN relaxed. r²SCAN found the structures, and the hybrids are single points there. DD-PBE0 has 1/ε∞ of exact exchange, and HISS is a double range-separated hybrid. \"HSE06, relaxed\" is no single point, but has each structure converged again in HSE06. At each charge DFT relaxed starting structures about the site, and for a full shell that stayed there a learned potential proposed more. The lowest form at the site was taken, which needn't be the lowest in the cell. Where hops were searched, it then settled, step by step, into any lower minimum that it reaches with its electrons kept, either over less than 0.2 eV or, if that minimum is no hop away, by a way no higher than its lowest hop. Values are for the settled form unless they say otherwise. A vacancy lies at that O site of the perfect film which is left over when all O are matched to those by the least movement, so it can move while trapped electrons stay on some of the same metals. An ionised one often settles at another site, and its main level then includes that move. Annealing, which wasn't done, would let an ionised one find lower sites and the glass close up further about it, and so raise its levels. Where no other start held two electrons, some moved metals or an O by 1 to 3 Å to make room for them, and how fast such a form arises is unknown. A formation energy has the Fermi level at the conduction edge, counts O from ½O₂ and H from ½H₂ at rest, and has Kumagai and Oba's correction for a charge's images. A level (q/q′) is the Fermi level at which those charges tie. Levels are counted from the same method's conduction edge in the perfect cell, with its atoms at rest, so a negative one is in the gap and a positive one in the band. A site that has no such form, as one that traps nothing, has no value. Two sites of a cell that give the same values, as where they lead to one form, count once. The methods share their sites, so they can agree on a difference that is only the sites' scatter, and the margin is only about one standard error of a difference. A random sample of defects was repeated, across some tens of amorphous oxides of In or Sn with various other cations. From each method's conduction edge, 136 levels lay on average 0.53 eV higher in r²SCAN than in the RPA with G₀W₀'s edge, and 0.38 higher in HSE06 (20 and 14% of G₀W₀'s gap). DD-PBE0's and HISS's differed from the RPA's by 2 and 4% of it (root mean squares), though their gaps are 19 and 23% wider. None of those was a one-electron level, or that of a hydroxyl's own search. Shallow forms may ionise in a larger cell. Nothing that this method gives for defects in this film has been checked against measurements. Against six measured amorphous oxides with Sn or Mg, HSE06's gaps were on average 31% too narrow, and HISS's and DD-PBE0's 12 and 15% off (root mean squares). What follows is of the same method in oxides of In, Ga and Zn alone. We found no measured thermodynamic level or formation energy of this defect in an amorphous film, so those and their trends with composition are unchecked. In crystalline ZnO, each method makes the vacancy deep, with no stable +1 charge, as is observed. Its filled level's depth there was 32% (1.0 eV) less than its absorption peak's energy in HSE06, which misses our bar of 0.8 eV, and 9 to 11% less in DD-PBE0 and HISS. With no bar set, 53 neutral vacancies' filled levels in amorphous InGaZnO₄ were compared with the mean optical depths of states in two sorts of transistor, which were put down to vacancies only by comparison with DFT. On average HSE06's were 17 and 31% too shallow, DD-PBE0's 36 and 13% too deep, and HISS's within 15%. HSE06's gap of amorphous InGaZnO₄ is 21% under measured ones, and DD-PBE0's and HISS's are 8 to 9% over."], "members": [{"member": "In:Sn:Zn = 3:1:2, in cells of 145 atoms, cooled at 30 K/ps", "note": "Over 21 of 24 sites, with a standard error of about 0.05. It leaves out the 2 at which r²SCAN traps nothing, which probably lowers it. At 1 of the film's sites the form at charge 0 lies over 1 eV above another trap that its search found, and such sites raise the mean. At 8 of those 21 sites it rests on a form that is shallow in r²SCAN, with a filled level over the conduction edge or within 0.3 eV of it, and half or more of such forms ionised in a larger cell of an In–Ga–Zn oxide.", "r²SCAN": 0.39, "HSE06": 0.21, "DD-PBE0": -0.09, "HISS": -0.1}, {"member": "In:Ga:Sn:Zn = 2:1:1:2, in cells of 145 atoms, cooled at 30 K/ps", "note": "Over 22 of 24 sites, with a standard error of about 0.09. At 2 of those 22 sites it rests on a form that is shallow in r²SCAN, with a filled level over the conduction edge or within 0.3 eV of it, and half or more of such forms ionised in a larger cell of an In–Ga–Zn oxide.", "r²SCAN": 0.38, "HSE06": 0.2, "DD-PBE0": -0.13, "HISS": -0.12, "HSE06, relaxed": 0.16}], "agreement": {"margin": 0.12, "all methods": {"on_each_member's_sign": {"agree": 0, "disagree": 1, "too_close_to_tell": 1}, "on_each_pair's_order": {"agree": 0, "disagree": 0, "too_close_to_tell": 1}}, "HSE06 against r²SCAN": {"on_each_member's_sign": {"agree": 2, "disagree": 0}, "on_each_pair's_order": {"agree": 0, "disagree": 0, "too_close_to_tell": 1}, "mean_difference": -0.18, "mean_absolute_difference_as_percent_of_the_mean_size": 46.8, "mean_absolute_difference_in_changes_between_members_as_percent_of_their_mean_size": null}, "DD-PBE0 against r²SCAN": {"on_each_member's_sign": {"agree": 0, "disagree": 1, "too_close_to_tell": 1}, "on_each_pair's_order": {"agree": 0, "disagree": 0, "too_close_to_tell": 1}, "mean_difference": -0.495, "mean_absolute_difference_as_percent_of_the_mean_size": 128.6, "mean_absolute_difference_in_changes_between_members_as_percent_of_their_mean_size": null}, "HISS against r²SCAN": {"on_each_member's_sign": {"agree": 0, "disagree": 0, "too_close_to_tell": 2}, "on_each_pair's_order": {"agree": 0, "disagree": 0, "too_close_to_tell": 1}, "mean_difference": -0.495, "mean_absolute_difference_as_percent_of_the_mean_size": 128.6, "mean_absolute_difference_in_changes_between_members_as_percent_of_their_mean_size": null}}}, {"quantity": "the mean over sites of the formation energy at charge +2, in eV", "methods_and_checks": ["Plane-wave PAW DFT, in periodic amorphous cells of 52 to 72 metal atoms that a learned potential quenched and r²SCAN relaxed. r²SCAN found the structures, and the hybrids are single points there. DD-PBE0 has 1/ε∞ of exact exchange, and HISS is a double range-separated hybrid. \"HSE06, relaxed\" is no single point, but has each structure converged again in HSE06. At each charge DFT relaxed starting structures about the site, and for a full shell that stayed there a learned potential proposed more. The lowest form at the site was taken, which needn't be the lowest in the cell. Where hops were searched, it then settled, step by step, into any lower minimum that it reaches with its electrons kept, either over less than 0.2 eV or, if that minimum is no hop away, by a way no higher than its lowest hop. Values are for the settled form unless they say otherwise. A vacancy lies at that O site of the perfect film which is left over when all O are matched to those by the least movement, so it can move while trapped electrons stay on some of the same metals. An ionised one often settles at another site, and its main level then includes that move. Annealing, which wasn't done, would let an ionised one find lower sites and the glass close up further about it, and so raise its levels. Where no other start held two electrons, some moved metals or an O by 1 to 3 Å to make room for them, and how fast such a form arises is unknown. A formation energy has the Fermi level at the conduction edge, counts O from ½O₂ and H from ½H₂ at rest, and has Kumagai and Oba's correction for a charge's images. A level (q/q′) is the Fermi level at which those charges tie. Levels are counted from the same method's conduction edge in the perfect cell, with its atoms at rest, so a negative one is in the gap and a positive one in the band. A site that has no such form, as one that traps nothing, has no value. Two sites of a cell that give the same values, as where they lead to one form, count once. The methods share their sites, so they can agree on a difference that is only the sites' scatter, and the margin is only about one standard error of a difference. A random sample of defects was repeated, across some tens of amorphous oxides of In or Sn with various other cations. From each method's conduction edge, 136 levels lay on average 0.53 eV higher in r²SCAN than in the RPA with G₀W₀'s edge, and 0.38 higher in HSE06 (20 and 14% of G₀W₀'s gap). DD-PBE0's and HISS's differed from the RPA's by 2 and 4% of it (root mean squares), though their gaps are 19 and 23% wider. None of those was a one-electron level, or that of a hydroxyl's own search. Shallow forms may ionise in a larger cell. Nothing that this method gives for defects in this film has been checked against measurements. Against six measured amorphous oxides with Sn or Mg, HSE06's gaps were on average 31% too narrow, and HISS's and DD-PBE0's 12 and 15% off (root mean squares). What follows is of the same method in oxides of In, Ga and Zn alone. We found no measured thermodynamic level or formation energy of this defect in an amorphous film, so those and their trends with composition are unchecked. In crystalline ZnO, each method makes the vacancy deep, with no stable +1 charge, as is observed. Its filled level's depth there was 32% (1.0 eV) less than its absorption peak's energy in HSE06, which misses our bar of 0.8 eV, and 9 to 11% less in DD-PBE0 and HISS. With no bar set, 53 neutral vacancies' filled levels in amorphous InGaZnO₄ were compared with the mean optical depths of states in two sorts of transistor, which were put down to vacancies only by comparison with DFT. On average HSE06's were 17 and 31% too shallow, DD-PBE0's 36 and 13% too deep, and HISS's within 15%. HSE06's gap of amorphous InGaZnO₄ is 21% under measured ones, and DD-PBE0's and HISS's are 8 to 9% over."], "members": [{"member": "In:Sn:Zn = 3:1:2, in cells of 145 atoms, cooled at 30 K/ps", "note": "Over 22 of 24 sites, with a standard error of about 0.11.", "r²SCAN": 2.03, "HSE06": 2.15, "DD-PBE0": 2.78, "HISS": 3.23, "HSE06, relaxed": 2.22}, {"member": "In:Ga:Sn:Zn = 2:1:1:2, in cells of 145 atoms, cooled at 30 K/ps", "note": "Over 22 of 24 sites, with a standard error of about 0.16.", "r²SCAN": 2.58, "HSE06": 2.75, "DD-PBE0": 3.46, "HISS": 3.87, "HSE06, relaxed": 2.81}], "agreement": {"margin": 0.23, "all methods": {"on_each_member's_sign": {"agree": 2, "disagree": 0}, "on_each_pair's_order": {"agree": 1, "disagree": 0}}, "HSE06 against r²SCAN": {"on_each_member's_sign": {"agree": 2, "disagree": 0}, "on_each_pair's_order": {"agree": 1, "disagree": 0}, "mean_difference": 0.145, "mean_absolute_difference_as_percent_of_the_mean_size": 6.3, "mean_absolute_difference_in_changes_between_members_as_percent_of_their_mean_size": 9.1}, "DD-PBE0 against r²SCAN": {"on_each_member's_sign": {"agree": 2, "disagree": 0}, "on_each_pair's_order": {"agree": 1, "disagree": 0}, "mean_difference": 0.815, "mean_absolute_difference_as_percent_of_the_mean_size": 35.4, "mean_absolute_difference_in_changes_between_members_as_percent_of_their_mean_size": 23.6}, "HISS against r²SCAN": {"on_each_member's_sign": {"agree": 2, "disagree": 0}, "on_each_pair's_order": {"agree": 1, "disagree": 0}, "mean_difference": 1.25, "mean_absolute_difference_as_percent_of_the_mean_size": 54.0, "mean_absolute_difference_in_changes_between_members_as_percent_of_their_mean_size": 16.4}, "HSE06, relaxed against r²SCAN": {"on_each_member's_sign": {"agree": 2, "disagree": 0}, "on_each_pair's_order": {"agree": 1, "disagree": 0}, "mean_difference": 0.21, "mean_absolute_difference_as_percent_of_the_mean_size": 9.1, "mean_absolute_difference_in_changes_between_members_as_percent_of_their_mean_size": 7.3}}}, {"quantity": "the mean over sites of the formation energy at charge 0, in eV", "methods_and_checks": ["Plane-wave PAW DFT, in periodic amorphous cells of 52 to 72 metal atoms that a learned potential quenched and r²SCAN relaxed. r²SCAN found the structures, and the hybrids are single points there. DD-PBE0 has 1/ε∞ of exact exchange, and HISS is a double range-separated hybrid. \"HSE06, relaxed\" is no single point, but has each structure converged again in HSE06. At each charge DFT relaxed starting structures about the site, and for a full shell that stayed there a learned potential proposed more. The lowest form at the site was taken, which needn't be the lowest in the cell. Where hops were searched, it then settled, step by step, into any lower minimum that it reaches with its electrons kept, either over less than 0.2 eV or, if that minimum is no hop away, by a way no higher than its lowest hop. Values are for the settled form unless they say otherwise. A vacancy lies at that O site of the perfect film which is left over when all O are matched to those by the least movement, so it can move while trapped electrons stay on some of the same metals. An ionised one often settles at another site, and its main level then includes that move. Annealing, which wasn't done, would let an ionised one find lower sites and the glass close up further about it, and so raise its levels. Where no other start held two electrons, some moved metals or an O by 1 to 3 Å to make room for them, and how fast such a form arises is unknown. A formation energy has the Fermi level at the conduction edge, counts O from ½O₂ and H from ½H₂ at rest, and has Kumagai and Oba's correction for a charge's images. A level (q/q′) is the Fermi level at which those charges tie. Levels are counted from the same method's conduction edge in the perfect cell, with its atoms at rest, so a negative one is in the gap and a positive one in the band. A site that has no such form, as one that traps nothing, has no value. Two sites of a cell that give the same values, as where they lead to one form, count once. The methods share their sites, so they can agree on a difference that is only the sites' scatter, and the margin is only about one standard error of a difference. A random sample of defects was repeated, across some tens of amorphous oxides of In or Sn with various other cations. From each method's conduction edge, 136 levels lay on average 0.53 eV higher in r²SCAN than in the RPA with G₀W₀'s edge, and 0.38 higher in HSE06 (20 and 14% of G₀W₀'s gap). DD-PBE0's and HISS's differed from the RPA's by 2 and 4% of it (root mean squares), though their gaps are 19 and 23% wider. None of those was a one-electron level, or that of a hydroxyl's own search. Shallow forms may ionise in a larger cell. Nothing that this method gives for defects in this film has been checked against measurements. Against six measured amorphous oxides with Sn or Mg, HSE06's gaps were on average 31% too narrow, and HISS's and DD-PBE0's 12 and 15% off (root mean squares). What follows is of the same method in oxides of In, Ga and Zn alone. We found no measured thermodynamic level or formation energy of this defect in an amorphous film, so those and their trends with composition are unchecked. In crystalline ZnO, each method makes the vacancy deep, with no stable +1 charge, as is observed. Its filled level's depth there was 32% (1.0 eV) less than its absorption peak's energy in HSE06, which misses our bar of 0.8 eV, and 9 to 11% less in DD-PBE0 and HISS. With no bar set, 53 neutral vacancies' filled levels in amorphous InGaZnO₄ were compared with the mean optical depths of states in two sorts of transistor, which were put down to vacancies only by comparison with DFT. On average HSE06's were 17 and 31% too shallow, DD-PBE0's 36 and 13% too deep, and HISS's within 15%. HSE06's gap of amorphous InGaZnO₄ is 21% under measured ones, and DD-PBE0's and HISS's are 8 to 9% over."], "members": [{"member": "In:Sn:Zn = 3:1:2, in cells of 145 atoms, cooled at 30 K/ps", "note": "Over 21 of 24 sites, with a standard error of about 0.09. At 1 of the film's sites the form at charge 0 lies over 1 eV above another trap that its search found, and such sites raise the mean. At 9 of those 21 sites it rests on a form that is shallow in r²SCAN, with a filled level over the conduction edge or within 0.3 eV of it, and half or more of such forms ionised in a larger cell of an In–Ga–Zn oxide.", "r²SCAN": 3.36, "HSE06": 3.15, "DD-PBE0": 3.18, "HISS": 3.66, "HSE06, relaxed": 3.15}, {"member": "In:Ga:Sn:Zn = 2:1:1:2, in cells of 145 atoms, cooled at 30 K/ps", "note": "Over 24 of 24 sites, with a standard error of about 0.09. At 2 of those 24 sites it rests on a form that is shallow in r²SCAN, with a filled level over the conduction edge or within 0.3 eV of it, and half or more of such forms ionised in a larger cell of an In–Ga–Zn oxide.", "r²SCAN": 3.68, "HSE06": 3.47, "DD-PBE0": 3.51, "HISS": 3.92, "HSE06, relaxed": 3.47}], "agreement": {"margin": 0.13, "all methods": {"on_each_member's_sign": {"agree": 2, "disagree": 0}, "on_each_pair's_order": {"agree": 1, "disagree": 0}}, "HSE06 against r²SCAN": {"on_each_member's_sign": {"agree": 2, "disagree": 0}, "on_each_pair's_order": {"agree": 1, "disagree": 0}, "mean_difference": -0.21, "mean_absolute_difference_as_percent_of_the_mean_size": 6.0, "mean_absolute_difference_in_changes_between_members_as_percent_of_their_mean_size": 0.0}, "DD-PBE0 against r²SCAN": {"on_each_member's_sign": {"agree": 2, "disagree": 0}, "on_each_pair's_order": {"agree": 1, "disagree": 0}, "mean_difference": -0.175, "mean_absolute_difference_as_percent_of_the_mean_size": 5.0, "mean_absolute_difference_in_changes_between_members_as_percent_of_their_mean_size": 3.1}, "HISS against r²SCAN": {"on_each_member's_sign": {"agree": 2, "disagree": 0}, "on_each_pair's_order": {"agree": 1, "disagree": 0}, "mean_difference": 0.27, "mean_absolute_difference_as_percent_of_the_mean_size": 7.7, "mean_absolute_difference_in_changes_between_members_as_percent_of_their_mean_size": 18.8}, "HSE06, relaxed against r²SCAN": {"on_each_member's_sign": {"agree": 2, "disagree": 0}, "on_each_pair's_order": {"agree": 1, "disagree": 0}, "mean_difference": -0.21, "mean_absolute_difference_as_percent_of_the_mean_size": 6.0, "mean_absolute_difference_in_changes_between_members_as_percent_of_their_mean_size": 0.0}}}, {"quantity": "the mean over sites of the trapped electrons' Kohn–Sham level, where it's the highest filled one, at charge 0, from the conduction edge, in eV", "methods_and_checks": ["Plane-wave PAW DFT, in periodic amorphous cells of 52 to 72 metal atoms that a learned potential quenched and r²SCAN relaxed. r²SCAN found the structures, and the hybrids are single points there. DD-PBE0 has 1/ε∞ of exact exchange, and HISS is a double range-separated hybrid. \"HSE06, relaxed\" is no single point, but has each structure converged again in HSE06. At each charge DFT relaxed starting structures about the site, and for a full shell that stayed there a learned potential proposed more. The lowest form at the site was taken, which needn't be the lowest in the cell. Where hops were searched, it then settled, step by step, into any lower minimum that it reaches with its electrons kept, either over less than 0.2 eV or, if that minimum is no hop away, by a way no higher than its lowest hop. Values are for the settled form unless they say otherwise. A vacancy lies at that O site of the perfect film which is left over when all O are matched to those by the least movement, so it can move while trapped electrons stay on some of the same metals. An ionised one often settles at another site, and its main level then includes that move. Annealing, which wasn't done, would let an ionised one find lower sites and the glass close up further about it, and so raise its levels. Where no other start held two electrons, some moved metals or an O by 1 to 3 Å to make room for them, and how fast such a form arises is unknown. A formation energy has the Fermi level at the conduction edge, counts O from ½O₂ and H from ½H₂ at rest, and has Kumagai and Oba's correction for a charge's images. A level (q/q′) is the Fermi level at which those charges tie. Levels are counted from the same method's conduction edge in the perfect cell, with its atoms at rest, so a negative one is in the gap and a positive one in the band. A site that has no such form, as one that traps nothing, has no value. Two sites of a cell that give the same values, as where they lead to one form, count once. The methods share their sites, so they can agree on a difference that is only the sites' scatter, and the margin is only about one standard error of a difference. A random sample of defects was repeated, across some tens of amorphous oxides of In or Sn with various other cations. From each method's conduction edge, 136 levels lay on average 0.53 eV higher in r²SCAN than in the RPA with G₀W₀'s edge, and 0.38 higher in HSE06 (20 and 14% of G₀W₀'s gap). DD-PBE0's and HISS's differed from the RPA's by 2 and 4% of it (root mean squares), though their gaps are 19 and 23% wider. None of those was a one-electron level, or that of a hydroxyl's own search. Shallow forms may ionise in a larger cell. Nothing that this method gives for defects in this film has been checked against measurements. Against six measured amorphous oxides with Sn or Mg, HSE06's gaps were on average 31% too narrow, and HISS's and DD-PBE0's 12 and 15% off (root mean squares). What follows is of the same method in oxides of In, Ga and Zn alone. We found no measured thermodynamic level or formation energy of this defect in an amorphous film, so those and their trends with composition are unchecked. In crystalline ZnO, each method makes the vacancy deep, with no stable +1 charge, as is observed. Its filled level's depth there was 32% (1.0 eV) less than its absorption peak's energy in HSE06, which misses our bar of 0.8 eV, and 9 to 11% less in DD-PBE0 and HISS. With no bar set, 53 neutral vacancies' filled levels in amorphous InGaZnO₄ were compared with the mean optical depths of states in two sorts of transistor, which were put down to vacancies only by comparison with DFT. On average HSE06's were 17 and 31% too shallow, DD-PBE0's 36 and 13% too deep, and HISS's within 15%. HSE06's gap of amorphous InGaZnO₄ is 21% under measured ones, and DD-PBE0's and HISS's are 8 to 9% over."], "members": [{"member": "In:Sn:Zn = 3:1:2, in cells of 145 atoms, cooled at 30 K/ps", "note": "Over 21 of 24 sites, with a standard error of about 0.09. It leaves out any site whose level is buried in the valence band in one of these methods, and so may be too shallow. At 9 of those 21 sites it rests on a form that is shallow in r²SCAN, with a filled level over the conduction edge or within 0.3 eV of it, and half or more of such forms ionised in a larger cell of an In–Ga–Zn oxide.", "r²SCAN": -0.37, "HSE06": -0.88, "DD-PBE0": -1.53, "HISS": -1.34, "HSE06, relaxed": -1.01}, {"member": "In:Ga:Sn:Zn = 2:1:1:2, in cells of 145 atoms, cooled at 30 K/ps", "note": "Over 24 of 24 sites, with a standard error of about 0.06. It leaves out any site whose level is buried in the valence band in one of these methods, and so may be too shallow. At 2 of those 24 sites it rests on a form that is shallow in r²SCAN, with a filled level over the conduction edge or within 0.3 eV of it, and half or more of such forms ionised in a larger cell of an In–Ga–Zn oxide.", "r²SCAN": -0.57, "HSE06": -1.13, "DD-PBE0": -1.85, "HISS": -1.67, "HSE06, relaxed": -1.22}], "agreement": {"margin": 0.12, "all methods": {"on_each_member's_sign": {"agree": 2, "disagree": 0}, "on_each_pair's_order": {"agree": 1, "disagree": 0}}, "HSE06 against r²SCAN": {"on_each_member's_sign": {"agree": 2, "disagree": 0}, "on_each_pair's_order": {"agree": 1, "disagree": 0}, "mean_difference": -0.535, "mean_absolute_difference_as_percent_of_the_mean_size": 113.8, "mean_absolute_difference_in_changes_between_members_as_percent_of_their_mean_size": 25.0}, "DD-PBE0 against r²SCAN": {"on_each_member's_sign": {"agree": 2, "disagree": 0}, "on_each_pair's_order": {"agree": 1, "disagree": 0}, "mean_difference": -1.22, "mean_absolute_difference_as_percent_of_the_mean_size": 259.6, "mean_absolute_difference_in_changes_between_members_as_percent_of_their_mean_size": 60.0}, "HISS against r²SCAN": {"on_each_member's_sign": {"agree": 2, "disagree": 0}, "on_each_pair's_order": {"agree": 1, "disagree": 0}, "mean_difference": -1.04, "mean_absolute_difference_as_percent_of_the_mean_size": 220.2, "mean_absolute_difference_in_changes_between_members_as_percent_of_their_mean_size": 65.0}, "HSE06, relaxed against r²SCAN": {"on_each_member's_sign": {"agree": 2, "disagree": 0}, "on_each_pair's_order": {"agree": 1, "disagree": 0}, "mean_difference": -0.645, "mean_absolute_difference_as_percent_of_the_mean_size": 137.2, "mean_absolute_difference_in_changes_between_members_as_percent_of_their_mean_size": 5.0}}}, {"quantity": "the mean over sites of the barrier of the lowest hop found at charge +2 (the vacancy moves), in eV", "methods_and_checks": ["Plane-wave PAW DFT, in periodic amorphous cells of 52 to 72 metal atoms that a learned potential quenched and r²SCAN relaxed. r²SCAN found the structures, and the hybrids are single points there. DD-PBE0 has 1/ε∞ of exact exchange, and HISS is a double range-separated hybrid. \"HSE06, relaxed\" is no single point, but has each structure converged again in HSE06. At each charge DFT relaxed starting structures about the site, and for a full shell that stayed there a learned potential proposed more. The lowest form at the site was taken, which needn't be the lowest in the cell. Where hops were searched, it then settled, step by step, into any lower minimum that it reaches with its electrons kept, either over less than 0.2 eV or, if that minimum is no hop away, by a way no higher than its lowest hop. Values are for the settled form unless they say otherwise. A vacancy lies at that O site of the perfect film which is left over when all O are matched to those by the least movement, so it can move while trapped electrons stay on some of the same metals. An ionised one often settles at another site, and its main level then includes that move. Annealing, which wasn't done, would let an ionised one find lower sites and the glass close up further about it, and so raise its levels. Where no other start held two electrons, some moved metals or an O by 1 to 3 Å to make room for them, and how fast such a form arises is unknown. A hop moves an O or H by over 1.5 Å to another site, or changes what an H is bonded to. It keeps any trapped electrons at every minimum and saddle on its way, and in r²SCAN has a barrier back of at least 0.15 eV. Its barrier is r²SCAN's highest saddle over the start, with no zero-point energy or correction for images. Where it has several, those within 0.1 eV of that one were tested too, and some lower ones, as where its prefactor is large. Its rate adds the waiting time over any of them that lengthens the wait by a quarter or more in some method. An untested one may still be the slowest. A rate is along that one way, and counts no time in any minimum but the start. A hop's end may fall further. A single hop may be undone, so these aren't the activation energies of diffusion. A hop is a site's lowest of its sort in r²SCAN, even where the defect would sooner ionise. A site has no value where none of that sort was converged, and may have none where its search suggests a lower one, so those that have one needn't be typical. Nor has it one in a method in which the hop is shallow, with a filled level at its start or a counted saddle over the conduction edge or within 0.3 eV of it. Two sites of a cell that give the same values, as where they lead to one form, count once. The methods share their sites, so they can agree on a difference that is only the sites' scatter, and the margin is only about one standard error of a difference. A random sample of defects was repeated, across some tens of amorphous oxides of In or Sn with various other cations. Against the RPA at the same structures, 227 barriers differed by 14% of their mean in r²SCAN, 8% in HSE06, 7% in DD-PBE0 and 18% in HISS (root mean squares). On average r²SCAN's were 7% lower, and HISS's 7% higher. The following tests are of the same methods in amorphous In–Ga–Zn oxides, and not in this film. Converged again in cells eight times as large, in r²SCAN at the lower cutoff, 61 barriers moved by 0.10 eV (root mean square; 12% of their mean), and most where the defect rearranges the film widely. Nine more had saddles whose filled level lay over r²SCAN's conduction edge or within 0.3 eV of it, and at least four of those ionised. Even with their electrons kept at the defect, the nine fell by 25% on average (17% in HSE06 at those structures), and two by over 75%. Nothing that this method gives for defects in this film has been checked against measurements. Against six measured amorphous oxides with Sn or Mg, HSE06's gaps were on average 31% too narrow, and HISS's and DD-PBE0's 12 and 15% off (root mean squares). What follows is of the same method in oxides of In, Ga and Zn alone. We found no measured barrier or rate that is known to be this defect's, so these values are unchecked. Models of films' anneals and transistors' drift that were built on like calculations have missed their tests against measurements."], "members": [{"member": "In:Sn:Zn = 3:1:2, in cells of 145 atoms, cooled at 30 K/ps", "note": "Over 24 of 24 sites, with a standard error of about 0.07.", "r²SCAN": 0.64, "HSE06": 0.66, "DD-PBE0": 0.66, "HISS": 0.72}, {"member": "In:Ga:Sn:Zn = 2:1:1:2, in cells of 145 atoms, cooled at 30 K/ps", "note": "Over 22 of 24 sites, with a standard error of about 0.07.", "r²SCAN": 0.59, "HSE06": 0.59, "DD-PBE0": 0.59, "HISS": 0.59, "HSE06, relaxed": 0.58}], "agreement": {"margin": 0.1, "all methods": {"on_each_member's_sign": {"agree": 2, "disagree": 0}, "on_each_pair's_order": {"agree": 0, "disagree": 0, "too_close_to_tell": 1}}, "HSE06 against r²SCAN": {"on_each_member's_sign": {"agree": 2, "disagree": 0}, "on_each_pair's_order": {"agree": 0, "disagree": 0, "too_close_to_tell": 1}, "mean_difference": 0.01, "mean_absolute_difference_as_percent_of_the_mean_size": 1.6, "mean_absolute_difference_in_changes_between_members_as_percent_of_their_mean_size": null}, "DD-PBE0 against r²SCAN": {"on_each_member's_sign": {"agree": 2, "disagree": 0}, "on_each_pair's_order": {"agree": 0, "disagree": 0, "too_close_to_tell": 1}, "mean_difference": 0.01, "mean_absolute_difference_as_percent_of_the_mean_size": 1.6, "mean_absolute_difference_in_changes_between_members_as_percent_of_their_mean_size": null}, "HISS against r²SCAN": {"on_each_member's_sign": {"agree": 2, "disagree": 0}, "on_each_pair's_order": {"agree": 0, "disagree": 0, "too_close_to_tell": 1}, "mean_difference": 0.04, "mean_absolute_difference_as_percent_of_the_mean_size": 6.5, "mean_absolute_difference_in_changes_between_members_as_percent_of_their_mean_size": null}}}, {"quantity": "the mean over sites of log10 of the rate per second of the lowest hop found at charge +2 (the vacancy moves), at 400 °C", "methods_and_checks": ["Plane-wave PAW DFT, in periodic amorphous cells of 52 to 72 metal atoms that a learned potential quenched and r²SCAN relaxed. r²SCAN found the structures, and the hybrids are single points there. DD-PBE0 has 1/ε∞ of exact exchange, and HISS is a double range-separated hybrid. \"HSE06, relaxed\" is no single point, but has each structure converged again in HSE06. At each charge DFT relaxed starting structures about the site, and for a full shell that stayed there a learned potential proposed more. The lowest form at the site was taken, which needn't be the lowest in the cell. Where hops were searched, it then settled, step by step, into any lower minimum that it reaches with its electrons kept, either over less than 0.2 eV or, if that minimum is no hop away, by a way no higher than its lowest hop. Values are for the settled form unless they say otherwise. A vacancy lies at that O site of the perfect film which is left over when all O are matched to those by the least movement, so it can move while trapped electrons stay on some of the same metals. An ionised one often settles at another site, and its main level then includes that move. Annealing, which wasn't done, would let an ionised one find lower sites and the glass close up further about it, and so raise its levels. Where no other start held two electrons, some moved metals or an O by 1 to 3 Å to make room for them, and how fast such a form arises is unknown. A hop moves an O or H by over 1.5 Å to another site, or changes what an H is bonded to. It keeps any trapped electrons at every minimum and saddle on its way, and in r²SCAN has a barrier back of at least 0.15 eV. Its barrier is r²SCAN's highest saddle over the start, with no zero-point energy or correction for images. Where it has several, those within 0.1 eV of that one were tested too, and some lower ones, as where its prefactor is large. Its rate adds the waiting time over any of them that lengthens the wait by a quarter or more in some method. An untested one may still be the slowest. A rate is along that one way, and counts no time in any minimum but the start. A hop's end may fall further. A single hop may be undone, so these aren't the activation energies of diffusion. A hop is a site's lowest of its sort in r²SCAN, even where the defect would sooner ionise. A site has no value where none of that sort was converged, and may have none where its search suggests a lower one, so those that have one needn't be typical. Nor has it one in a method in which the hop is shallow, with a filled level at its start or a counted saddle over the conduction edge or within 0.3 eV of it. Rates are from harmonic transition-state theory with quantum modes and no thermal expansion, times Skodje and Truhlar's tunnelling factor for a parabolic barrier. A prefactor is one saddle's rate divided by exp(−barrier/kT), so it includes the zero-point energy, which the barrier leaves out. Every method's rate has r²SCAN's prefactor, in which any other mode within 15 cm⁻¹ of zero counts as 15. Two sites of a cell that give the same values, as where they lead to one form, count once. The methods share their sites, so they can agree on a difference that is only the sites' scatter, and the margin is only about one standard error of a difference. A random sample of defects was repeated, across some tens of amorphous oxides of In or Sn with various other cations. Against the RPA at the same structures, 227 barriers differed by 14% of their mean in r²SCAN, 8% in HSE06, 7% in DD-PBE0 and 18% in HISS (root mean squares). On average r²SCAN's were 7% lower, and HISS's 7% higher. The following tests are of the same methods in amorphous In–Ga–Zn oxides, and not in this film. Converged again in cells eight times as large, in r²SCAN at the lower cutoff, 61 barriers moved by 0.10 eV (root mean square; 12% of their mean), and most where the defect rearranges the film widely. Nine more had saddles whose filled level lay over r²SCAN's conduction edge or within 0.3 eV of it, and at least four of those ionised. Even with their electrons kept at the defect, the nine fell by 25% on average (17% in HSE06 at those structures), and two by over 75%. Nothing that this method gives for defects in this film has been checked against measurements. Against six measured amorphous oxides with Sn or Mg, HSE06's gaps were on average 31% too narrow, and HISS's and DD-PBE0's 12 and 15% off (root mean squares). What follows is of the same method in oxides of In, Ga and Zn alone. We found no measured barrier or rate that is known to be this defect's, so these values are unchecked. Models of films' anneals and transistors' drift that were built on like calculations have missed their tests against measurements."], "members": [{"member": "In:Sn:Zn = 3:1:2, in cells of 145 atoms, cooled at 30 K/ps", "note": "Over 24 of 24 sites, with a standard error of about 0.53. At 1 of the 24 sites the hop is too fast for the theory in some method, and the mean takes its formula's rate all the same, up to kT/h.", "r²SCAN": 8.3, "HSE06": 8.1, "DD-PBE0": 8.1, "HISS": 7.7}, {"member": "In:Ga:Sn:Zn = 2:1:1:2, in cells of 145 atoms, cooled at 30 K/ps", "note": "Over 22 of 24 sites, with a standard error of about 0.58. At 1 of the 24 sites the hop is too fast for the theory in some method, and the mean takes its formula's rate all the same, up to kT/h.", "r²SCAN": 8.2, "HSE06": 8.2, "DD-PBE0": 8.2, "HISS": 8.2, "HSE06, relaxed": 8.2}], "agreement": {"margin": 0.83, "all methods": {"on_each_member's_sign": {"agree": 2, "disagree": 0}, "on_each_pair's_order": {"agree": 0, "disagree": 0, "too_close_to_tell": 1}}, "HSE06 against r²SCAN": {"on_each_member's_sign": {"agree": 2, "disagree": 0}, "on_each_pair's_order": {"agree": 0, "disagree": 0, "too_close_to_tell": 1}, "mean_difference": -0.1, "mean_absolute_difference_as_percent_of_the_mean_size": 1.2, "mean_absolute_difference_in_changes_between_members_as_percent_of_their_mean_size": null}, "DD-PBE0 against r²SCAN": {"on_each_member's_sign": {"agree": 2, "disagree": 0}, "on_each_pair's_order": {"agree": 0, "disagree": 0, "too_close_to_tell": 1}, "mean_difference": -0.1, "mean_absolute_difference_as_percent_of_the_mean_size": 1.2, "mean_absolute_difference_in_changes_between_members_as_percent_of_their_mean_size": null}, "HISS against r²SCAN": {"on_each_member's_sign": {"agree": 2, "disagree": 0}, "on_each_pair's_order": {"agree": 0, "disagree": 0, "too_close_to_tell": 1}, "mean_difference": -0.3, "mean_absolute_difference_as_percent_of_the_mean_size": 3.6, "mean_absolute_difference_in_changes_between_members_as_percent_of_their_mean_size": null}}}, {"quantity": "the mean over sites of the barrier of the lowest hop found at charge 0 (the vacancy moves), in eV", "methods_and_checks": ["Plane-wave PAW DFT, in periodic amorphous cells of 52 to 72 metal atoms that a learned potential quenched and r²SCAN relaxed. r²SCAN found the structures, and the hybrids are single points there. DD-PBE0 has 1/ε∞ of exact exchange, and HISS is a double range-separated hybrid. \"HSE06, relaxed\" is no single point, but has each structure converged again in HSE06. At each charge DFT relaxed starting structures about the site, and for a full shell that stayed there a learned potential proposed more. The lowest form at the site was taken, which needn't be the lowest in the cell. Where hops were searched, it then settled, step by step, into any lower minimum that it reaches with its electrons kept, either over less than 0.2 eV or, if that minimum is no hop away, by a way no higher than its lowest hop. Values are for the settled form unless they say otherwise. A vacancy lies at that O site of the perfect film which is left over when all O are matched to those by the least movement, so it can move while trapped electrons stay on some of the same metals. An ionised one often settles at another site, and its main level then includes that move. Annealing, which wasn't done, would let an ionised one find lower sites and the glass close up further about it, and so raise its levels. Where no other start held two electrons, some moved metals or an O by 1 to 3 Å to make room for them, and how fast such a form arises is unknown. A hop moves an O or H by over 1.5 Å to another site, or changes what an H is bonded to. It keeps any trapped electrons at every minimum and saddle on its way, and in r²SCAN has a barrier back of at least 0.15 eV. Its barrier is r²SCAN's highest saddle over the start, with no zero-point energy or correction for images. Where it has several, those within 0.1 eV of that one were tested too, and some lower ones, as where its prefactor is large. Its rate adds the waiting time over any of them that lengthens the wait by a quarter or more in some method. An untested one may still be the slowest. A rate is along that one way, and counts no time in any minimum but the start. A hop's end may fall further. A single hop may be undone, so these aren't the activation energies of diffusion. A hop is a site's lowest of its sort in r²SCAN, even where the defect would sooner ionise. A site has no value where none of that sort was converged, and may have none where its search suggests a lower one, so those that have one needn't be typical. Nor has it one in a method in which the hop is shallow, with a filled level at its start or a counted saddle over the conduction edge or within 0.3 eV of it. Two sites of a cell that give the same values, as where they lead to one form, count once. The methods share their sites, so they can agree on a difference that is only the sites' scatter, and the margin is only about one standard error of a difference. A random sample of defects was repeated, across some tens of amorphous oxides of In or Sn with various other cations. Against the RPA at the same structures, 227 barriers differed by 14% of their mean in r²SCAN, 8% in HSE06, 7% in DD-PBE0 and 18% in HISS (root mean squares). On average r²SCAN's were 7% lower, and HISS's 7% higher. The following tests are of the same methods in amorphous In–Ga–Zn oxides, and not in this film. Converged again in cells eight times as large, in r²SCAN at the lower cutoff, 61 barriers moved by 0.10 eV (root mean square; 12% of their mean), and most where the defect rearranges the film widely. Nine more had saddles whose filled level lay over r²SCAN's conduction edge or within 0.3 eV of it, and at least four of those ionised. Even with their electrons kept at the defect, the nine fell by 25% on average (17% in HSE06 at those structures), and two by over 75%. Nothing that this method gives for defects in this film has been checked against measurements. Against six measured amorphous oxides with Sn or Mg, HSE06's gaps were on average 31% too narrow, and HISS's and DD-PBE0's 12 and 15% off (root mean squares). What follows is of the same method in oxides of In, Ga and Zn alone. We found no measured barrier or rate that is known to be this defect's, so these values are unchecked. Models of films' anneals and transistors' drift that were built on like calculations have missed their tests against measurements."], "members": [{"member": "In:Sn:Zn = 3:1:2, in cells of 145 atoms, cooled at 30 K/ps", "note": "Over 6 of 24 sites, with a standard error of about 0.37. In r²SCAN the defect would probably ionise first at 6 of them, and the hop is shallow at 6 of them, where a larger cell would probably lower its barrier.", "DD-PBE0": 1.67}, {"member": "In:Ga:Sn:Zn = 2:1:1:2, in cells of 145 atoms, cooled at 30 K/ps", "note": "Over 11 of 24 sites, with a standard error of about 0.26. In r²SCAN the defect would probably ionise first at 10 of them, and the hop is shallow at 9 of them, where a larger cell would probably lower its barrier.", "DD-PBE0": 2.0}]}, {"quantity": "the mean over sites of log10 of the rate per second of the lowest hop found at charge 0 (the vacancy moves), at 400 °C", "methods_and_checks": ["Plane-wave PAW DFT, in periodic amorphous cells of 52 to 72 metal atoms that a learned potential quenched and r²SCAN relaxed. r²SCAN found the structures, and the hybrids are single points there. DD-PBE0 has 1/ε∞ of exact exchange, and HISS is a double range-separated hybrid. \"HSE06, relaxed\" is no single point, but has each structure converged again in HSE06. At each charge DFT relaxed starting structures about the site, and for a full shell that stayed there a learned potential proposed more. The lowest form at the site was taken, which needn't be the lowest in the cell. Where hops were searched, it then settled, step by step, into any lower minimum that it reaches with its electrons kept, either over less than 0.2 eV or, if that minimum is no hop away, by a way no higher than its lowest hop. Values are for the settled form unless they say otherwise. A vacancy lies at that O site of the perfect film which is left over when all O are matched to those by the least movement, so it can move while trapped electrons stay on some of the same metals. An ionised one often settles at another site, and its main level then includes that move. Annealing, which wasn't done, would let an ionised one find lower sites and the glass close up further about it, and so raise its levels. Where no other start held two electrons, some moved metals or an O by 1 to 3 Å to make room for them, and how fast such a form arises is unknown. A hop moves an O or H by over 1.5 Å to another site, or changes what an H is bonded to. It keeps any trapped electrons at every minimum and saddle on its way, and in r²SCAN has a barrier back of at least 0.15 eV. Its barrier is r²SCAN's highest saddle over the start, with no zero-point energy or correction for images. Where it has several, those within 0.1 eV of that one were tested too, and some lower ones, as where its prefactor is large. Its rate adds the waiting time over any of them that lengthens the wait by a quarter or more in some method. An untested one may still be the slowest. A rate is along that one way, and counts no time in any minimum but the start. A hop's end may fall further. A single hop may be undone, so these aren't the activation energies of diffusion. A hop is a site's lowest of its sort in r²SCAN, even where the defect would sooner ionise. A site has no value where none of that sort was converged, and may have none where its search suggests a lower one, so those that have one needn't be typical. Nor has it one in a method in which the hop is shallow, with a filled level at its start or a counted saddle over the conduction edge or within 0.3 eV of it. Rates are from harmonic transition-state theory with quantum modes and no thermal expansion, times Skodje and Truhlar's tunnelling factor for a parabolic barrier. A prefactor is one saddle's rate divided by exp(−barrier/kT), so it includes the zero-point energy, which the barrier leaves out. Every method's rate has r²SCAN's prefactor, in which any other mode within 15 cm⁻¹ of zero counts as 15. Two sites of a cell that give the same values, as where they lead to one form, count once. The methods share their sites, so they can agree on a difference that is only the sites' scatter, and the margin is only about one standard error of a difference. A random sample of defects was repeated, across some tens of amorphous oxides of In or Sn with various other cations. Against the RPA at the same structures, 227 barriers differed by 14% of their mean in r²SCAN, 8% in HSE06, 7% in DD-PBE0 and 18% in HISS (root mean squares). On average r²SCAN's were 7% lower, and HISS's 7% higher. The following tests are of the same methods in amorphous In–Ga–Zn oxides, and not in this film. Converged again in cells eight times as large, in r²SCAN at the lower cutoff, 61 barriers moved by 0.10 eV (root mean square; 12% of their mean), and most where the defect rearranges the film widely. Nine more had saddles whose filled level lay over r²SCAN's conduction edge or within 0.3 eV of it, and at least four of those ionised. Even with their electrons kept at the defect, the nine fell by 25% on average (17% in HSE06 at those structures), and two by over 75%. Nothing that this method gives for defects in this film has been checked against measurements. Against six measured amorphous oxides with Sn or Mg, HSE06's gaps were on average 31% too narrow, and HISS's and DD-PBE0's 12 and 15% off (root mean squares). What follows is of the same method in oxides of In, Ga and Zn alone. We found no measured barrier or rate that is known to be this defect's, so these values are unchecked. Models of films' anneals and transistors' drift that were built on like calculations have missed their tests against measurements."], "members": [{"member": "In:Sn:Zn = 3:1:2, in cells of 145 atoms, cooled at 30 K/ps", "note": "Over 6 of 24 sites, with a standard error of about 2.65. In r²SCAN the defect would probably ionise first at 6 of them, and the hop is shallow at 6 of them, where a larger cell would probably lower its barrier.", "DD-PBE0": 1.2}, {"member": "In:Ga:Sn:Zn = 2:1:1:2, in cells of 145 atoms, cooled at 30 K/ps", "note": "Over 11 of 24 sites, with a standard error of about 1.84. In r²SCAN the defect would probably ionise first at 10 of them, and the hop is shallow at 9 of them, where a larger cell would probably lower its barrier.", "DD-PBE0": -1.0}]}]}